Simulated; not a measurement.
{"formula": "Fe2NiGa", "space_group": "F-43m", "property": "surface energy and work function", "of": {"face": "(1 0 0)", "terminations": ["FeNi, with FeGa at 1.43 Å beneath it as cut", "FeGa, with FeNi at 1.43 Å beneath it as cut"]}, "method": {"name": "r²SCAN on a slab", "program": "dft", "known_error": "In our r²SCAN tests on four faces of Fe and Ni, work functions were 0.25 to 1.0 eV too low, and Fe's mean surface energy matched measurement; other magnets' are untested."}, "notes": ["The slab was started in the crystal's magnetic order, and no other was tried at the face.", "The surface stress is rough: in our test on one face of a metal, it went from 0.8 to 1.9 N/m with the mesh and the thickness.", "The moments are sizes, for each element's outermost atoms, however deep those lie. Each is within a sphere whose radius is about 0.4 of its atom's shortest bond, so a change in that bond at the face changes the value by that alone.", "The cut breaks 24.4 Fe–Ga (2.48 to 2.86 Å), 24.4 Fe–Ni (2.48 to 2.86 Å), 12.2 Fe–Fe (2.48 Å) and 12.2 Ni–Ga (2.48 Å) bonds per nm², for the two new faces together.", "The slab's two sides differ, so its energy and stress are their means, and any pair of numbers is in the order of the terminations.", "The slab is bare and stoichiometric. A learned potential (PET-OMat) chose its cut and starting positions, from which r²SCAN relaxed it, with its middle held. A reconstruction may have been missed, and no other thickness was tried.", "The remaining notes are on the crystal's structure and ground state.", "r²SCAN puts the magnetic metals Cr, Fe and Co too low in energy beside many of their compounds, so one that has been made can seem unstable, most of all where that element is among its competing phases.", "r²SCAN can give a metal moments that are too large, or that the real one lacks, and can choose the wrong order."], "structure": {"cell": {"a": 5.721}, "sites": [["Fe", "4a", 0, 0, 0], ["Fe", "4c", 0.25, 0.25, 0.25], ["Ni", "4b", 0.5, 0.5, 0.5], ["Ga", "4d", 0.75, 0.75, 0.75]], "relaxed_in": "r²SCAN", "starting_structure": "a calculated one from the Open Quantum Materials Database", "slab": {"atoms": 16, "thickness_A": 11.4, "surface_cell": {"a": 4.05, "b": 4.05, "gamma": 90.0}}}, "values": {"mean_surface_energy_J_per_m2": 2.24, "work_function_eV": [4.1, 4.04], "mean_tensile_surface_stress_averaged_over_directions_N_per_m": 3.2, "outer_atoms_move_out_from_slab_middle_A": [{"Fe": 0.13, "Ni": -0.1}, {"Fe": -0.01, "Ga": 0.02}], "moment_within_spheres_of_topmost_atoms_μB": [{"Fe": 3.2, "Ni": 0.68}, {"Fe": 3.12, "Ni": 0.55}], "their_moment_within_spheres_in_the_crystal_μB": [{"Fe": 2.2, "Ni": 0.55}, {"Fe": 2.86, "Ni": 0.55}]}, "ground_state": {"method": "r²SCAN", "program": "dft", "energy_above_hull_meV_per_atom": 28, "magnetic_order": "ferromagnetic"}, "notes_on_the_results": {"notes": ["Another cut of this face gives 2.34 J/m²."]}, "run_times": {"this_property": ["The learned potential PET-OMat, first guess at the structure, which DFT may not use (4 atoms): 10 s on 4 vCPUs (AMD EPYC).", "The learned potential PET-OMat, screening and relaxations of candidate slabs, 3 runs (at most 96 atoms): from 27 s (1 face) to 56 s (7 faces) on 16 vCPUs, summing to 1.9 min.", "r²SCAN relaxation in a fixed cell, 5 runs (spin-polarised, cell with vacuum): from 37 s (16 atoms, 81 k-points, 5 steps) to 6.0 min (32 atoms, 54 k-points, 5 steps) on 16 vCPUs, summing to 11 min.", "r²SCAN single point, 7 runs (spin-polarised): from 39 s (8 atoms, 2,300 k-points) to 4.3 min (32 atoms, 112 k-points, cell with vacuum) on 16 vCPUs, summing to 16 min.", "r²SCAN single point, 3 runs (4 atoms, spin-polarised): from 3.1 min (3,920 k-points) to 5.9 min (4,620 k-points) on 4 vCPUs (Intel Xeon), summing to 12 min.", "Together these used 8.6 vCPU-hours.", "These runs were for 5 cuts of its faces together."]}}